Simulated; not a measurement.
{"formula": "Mg4Pd15Te", "space_group": "P4/mmm", "property": "orbital make-up of the electronic states", "method": {"name": "r²SCAN, with Löwdin's projections of the states", "program": "our DFT code", "known_error": "In our tests on 61 crystals, our DFT code and VASP agreed within 0.05 eV on a centre and 1 point on a share nine times in ten, but another choice of orbitals often changes a share by 10 to 60% of itself, and typically moves a centre by 0.1 eV, or by 0.3 for an early metal's d and 0.7 for a metal's p."}, "notes": ["Our DFT code projects the states on free atoms' orbitals, made orthogonal by Löwdin's method, and our own script averages over energy, so counts and shares are approximate.", "A shell's centre is the mean energy of the middle 80% of its filled states, over all its element's atoms, and its marks are the means around their 10% and 90% points. Its count includes its share of the bonds, so a formally empty shell has one too.", "Energies are from the Fermi level, and states are counted down to −12 eV, or −17 for Te 5s and Te 5p. A shell may have gaps between its marks, so its centre is a mean and needn't be a level. Weight in a distant band can pull a mark far out, and the centre too.", "Densities of states are of both spins, and are converged to about 5%, except beside narrow peaks and in dips. Those at the Fermi level are averaged over about 0.1 eV, so beside a steep edge they take in its tail.", "The rest of the states lies in shells that aren't named, such as most elements' outer s, or in no orbital, as between the atoms. Most metals' empty p shells aren't projected on, so their neighbours' counts and shares take in part of that weight.", "These states are calculated without spin–orbit coupling, which would split Te 5p."], "structure": {"cell": {"a": 3.957, "c": 19.763}, "sites": [["Mg", "2g", 0, 0, 0.2053], ["Mg", "2g", 0, 0, 0.4012], ["Pd", "1c", 0.5, 0.5, 0], ["Pd", "2e", 0, 0.5, 0.5], ["Pd", "2h", 0.5, 0.5, 0.2041], ["Pd", "2h", 0.5, 0.5, 0.4022], ["Pd", "4i", 0, 0.5, 0.1046], ["Pd", "4i", 0, 0.5, 0.3034], ["Te", "1a", 0, 0, 0]], "relaxed_in": "r²SCAN", "starting_structure": "a calculated one from the Alexandria database"}, "values": {"filled_shells": {"Pd 4d": {"electrons_per_atom": 9.4, "centre_eV": -2.6, "lower_mark_eV": -4.4, "upper_mark_eV": -0.8}, "Te 5s": {"electrons_per_atom": 1.8, "centre_eV": -12.33, "lower_mark_eV": -13.7, "upper_mark_eV": -2.5}, "Te 5p": {"electrons_per_atom": 3.8, "centre_eV": -5.48, "lower_mark_eV": -7.0, "upper_mark_eV": -1.4}}, "states_at_the_fermi_level_per_eV_per_atom": 0.82, "mean_states_per_eV_per_atom_in_ranges_from_the_fermi_level": {"−1.5 to 0 eV": 1.28, "−0.3 to 0 eV": 0.98, "0 to 0.3 eV": 0.63, "0 to 1.5 eV": 0.33}, "shares_at_the_fermi_level_percent": {"Pd 4d": 81, "Te 5p": 4, "the rest": 15}, "states_at_the_fermi_level_per_eV_per_atom_of_its_element": {"Pd 4d": 0.88, "Te 5s": 0.021, "Te 5p": 0.63}}, "ground_state": {"method": "r²SCAN", "program": "our DFT code", "energy_above_hull_meV_per_atom": 35, "magnetic_order": "none"}, "notes_on_the_results": {"notes": ["Within 1.5 eV of the Fermi level the density of states, per eV and atom and averaged over about 0.1 eV, is highest (2.35) at −1.45 eV. Within 1.5 eV of the Fermi level it is lowest (0.19) at the upper end of that range."]}, "run_times": {"this_property": ["Our DFT code, r²SCAN single point with density of states (20 atoms, 243 k-points, 1,156-point k-mesh for the density of states): 63 s on 16 vCPUs (Intel Xeon)."]}}